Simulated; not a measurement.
{"formula": "Rb4InBr5", "space_group": "I4", "property": "electric field gradients and quadrupole couplings", "method": {"name": "r²SCAN+rVV10", "program": "dft", "known_error": "In our tests on 74 crystals, 83 quadrupole couplings of various elements lay typically 10% from the measured ones, and within 25% four times in five, though small ones can be far off."}, "notes": ["The gradients are for atoms at rest. Vzz is the tensor's principal value of largest size. A coupling is the size of eQVzz/h, for the isotope's tabulated quadrupole moment Q (Stone, IAEA, INDC(NDS)-0833, 2021). A site's number counts its element's sites in the structure's order.", "Spin–orbit coupling is left out, which can move the gradients at and beside In. In our tests it moved some heavy elements' by next to nothing, and Bi's in Bi₂Se₃ by over half.", "The remaining notes are on the crystal's structure and ground state.", "The gap of a halide in r²SCAN+rVV10 is typically 25 to 35% too narrow, by our tests."], "caution": "Some of these results are doubtful; see the notes after them.", "structure": {"cell": {"a": 10.68, "c": 6.83}, "sites": [["Rb", "8c", 0.0985, 0.2966, 0], ["In", "2a", 0, 0, 0.5304], ["Br", "2a", 0, 0, 0.1018], ["Br", "8c", 0.0969, 0.2956, 0.4995]], "relaxed_in": "r²SCAN+rVV10", "starting_structure": "a calculated one from the Alexandria database"}, "values": {"sites": {"Rb": {"Vzz_1e21_V_per_m2": -1.05, "asymmetry": 0.98, "isotope": "87Rb", "quadrupole_coupling_size_MHz": 3.38, "highest_NQR_line_MHz": 1.94}, "In": {"Vzz_1e21_V_per_m2": -6.36, "asymmetry": 0.0, "isotope": "115In", "quadrupole_coupling_size_MHz": 119, "highest_NQR_line_MHz": 19.8}, "Br1": {"Vzz_1e21_V_per_m2": 10.2, "asymmetry": 0.0, "Vzz_axis": "along c (towards a neighbouring In)", "isotope": "79Br", "quadrupole_coupling_size_MHz": 75.9, "highest_NQR_line_MHz": 38.0}, "Br2": {"Vzz_1e21_V_per_m2": 3.53, "asymmetry": 0.13, "Vzz_axis": "along its bonds to In and Rb", "isotope": "79Br", "quadrupole_coupling_size_MHz": 26.4, "highest_NQR_line_MHz": 13.2}}}, "ground_state": {"method": "r²SCAN+rVV10", "program": "dft", "energy_above_hull_meV_per_atom": 21, "magnetic_order": "none"}, "notes_on_the_results": {"notes": ["By Löwdin's projections, Br1's p orbital along the axis of Vzz holds 1.76 electrons, and the two across it 1.92 each on average; Br2's p orbital along the axis of Vzz holds 1.86 electrons, and the two across it 1.93 each on average. These counts move charge from anions to cations, so they compare only between sites with like neighbours, and to about 0.03 electron. In our tests an imbalance of under 0.2 electron followed the gradient poorly.", "Where the asymmetry is near 1, Vzz's sign and axis say little."]}, "run_times": {"this_property": ["r²SCAN+rVV10 single point with electric field gradients (10 atoms, 96 k-points): 41 s on 4 vCPUs (Intel Xeon).", "r²SCAN+rVV10 single point (10 atoms, 96 k-points): 50 s on 4 vCPUs (Intel Xeon).", "Together these used 6.1 vCPU-minutes."]}}